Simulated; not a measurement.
{"formula": "Mg2GeSiN4", "space_group": "Pmn2_1", "property": "point defect", "of": {"defect": "Mg vacancy"}, "method": {"name": "r²SCAN supercell at one k-point, searched from several starting structures in PBEsol, corrected for its size, and set against HSE06's band edges", "program": "VASP 6.6.1, with our DFT code for the band edges and the permittivity, and pydefect 0.10.1 for the correction", "known_error": "This sort of defect wasn't checked systematically, but donors' levels deeper than 0.1 eV were 0.4 eV from measured ones on average, and anion vacancies' 0.6 eV, and localised holes were up to 0.8 eV too deep; formation energies were 0.5 eV off for Schottky and Frenkel pairs, nearly all in halides, and a like calculation of neutral oxygen vacancies was 0.8 eV off."}, "notes": ["Charges from +4 to −2 were calculated, in a supercell of 64 atoms whose images lie 9.8 Å apart. There, at one mean-value k-point, away from Γ, VASP relaxed 39 defect structures with PBEsol, and then, with r²SCAN, the best at each charge that the defect held. A relaxation stops, often at its first step in the second functional, once it is predicted to gain under 4 meV more in the first or 8 meV in the second, and that gain is counted. One that runs out of steps may have up to 50 meV left. The size correction (after Kumagai and Oba) uses a static permittivity of 7.2 to 9.1 by axis.", "At a charge of 0 or above, the vacancy's holes can bond the anions around it in many ways. So further starting structures brought those anions together, or moved one towards the empty site. The most promising new structures, if any, were also relaxed in r²SCAN, and count where it finds them clearly lower. A still lower one isn't ruled out.", "The remaining notes are on the crystal's structure and ground state.", "The gap in r²SCAN is typically 20 to 30% too narrow, by our tests."], "caution": "Some of these results are doubtful; see the notes after them.", "structure": {"cell": {"a": 6.137, "b": 5.701, "c": 5.083}, "sites": [["Mg", "4b", 0.2497, 0.1688, 0], ["Ge", "2a", 0, 0.3494, 0.4904], ["Si", "2a", 0, 0.657, 0.99], ["N", "2a", 0, 0.377, 0.1261], ["N", "2a", 0, 0.6393, 0.6487], ["N", "4b", 0.2395, 0.8121, 0.0858]], "relaxed_in": "r²SCAN", "starting_structure": "a calculated one from the Alexandria database"}, "values": {"host_band_gap_eV": 3.97, "stable_charges": null, "transition_levels": [{"charges": "+4/+2", "above_valence_band_eV": null, "below_conduction_band_eV": null}, {"charges": "+2/0", "above_valence_band_eV": null, "below_conduction_band_eV": null}, {"charges": "0/-1", "above_valence_band_eV": null, "below_conduction_band_eV": null}, {"charges": "-1/-2", "above_valence_band_eV": 2.08, "below_conduction_band_eV": 1.88, "kind": "hole localised at the defect"}], "formation_energy_with_fermi_level_at_valence_band_top_eV": {"+4": 4.85, "+3": 5.33, "+2": 5.34, "0": null, "-1": 6.76, "-2": 8.85}, "formation_energy_with_fermi_level_in_mid_gap_eV": 4.78, "growth_for_these_energies": {"favours_the_defect": "most", "chemical_potentials_from_elements_at_0_K_eV": {"Mg": -0.88}, "in_equilibrium_with": ["the phases into which the crystal would decompose, in its place", "elemental Ge", "N₂ gas at 1000 K and 1 bar", "solid MgGeN₂ from the Materials Project"]}, "opposite_growth": {"chemical_potentials_from_elements_at_0_K_eV": {"Mg": -0.84}, "in_equilibrium_with": ["the phases into which the crystal would decompose, in its place", "elemental Ge", "solid MgGeN₂ from the Materials Project", "solid Mg₃N₂ from the Materials Project"], "adds_to_formation_energy_eV": 0.04}, "unpaired_electrons": {"+4": 0, "+2": 0, "0": 0, "-1": 1, "-2": 0}, "capture_of_a_carrier": {"charge_before": -1, "captures": "electron", "zero_phonon_line_eV": 1.89, "relaxation_energy_eV": 0.6, "mean_phonon_energy_meV": 77, "huang_rhys_factor": 7.8, "classical_barrier_to_nonradiative_capture_eV": 0.69, "emission_peak_if_radiative_eV": 1.29, "emission_width_at_300_K_eV": 0.53}}, "ground_state": {"method": "r²SCAN", "program": "our DFT code", "energy_above_hull_meV_per_atom": 55, "magnetic_order": "none"}, "notes_on_the_results": {"notes": ["Aligned by the mean electrostatic potential, HSE06's valence-band top lies 0.70 eV below r²SCAN's, and its conduction-band bottom 0.18 eV above r²SCAN's, whose gap is 3.09 eV with the supercell's settings. Unless it is said below, a deep level stays put while those edges move, so its depth changes by that edge's shift.", "The charges' crossing (0/−2) lies 1.34 eV above the valence-band top. At the level (−1/−2) the hole is localised on a pair of N that were 3.10 Å apart. Its energy is taken from the orbital that it empties, in the distorted cell with that orbital filled, since r²SCAN would spread it out, and moves with the valence-band top from r²SCAN to HSE06.", "At a charge of −2, its 4 nearest N (at first 2.03 to 2.11 Å away) move about 0.1 Å outwards. At a charge of 0, its 4 nearest N (at first 2.03 to 2.11 Å away) move by up to 0.2 Å outwards and 0.4 Å inwards, and two N have formed a bond of 1.62 Å. At a charge of +2, one N atom nearby moves 1.0 Å, and then has 1 N at 1.27 Å, while one other N atom moves 1.0 Å. At a charge of +4, one N atom nearby moves 2.5 Å, into the empty site, and then has 3 N at 1.52 to 1.66 Å. At a charge of −1 the defect has the localised hole. It is shared by two N, which close from 3.10 to 2.95 Å and hold 47% and 28% of its orbital.", "These energies put the crystal 55 meV per atom above its competing phases of other formulas, so it is taken as level with them, which narrows the chemical potentials' range or fixes them.", "At a charge of −1 the defect can capture an electron from the conduction-band bottom, which frees 1.89 eV. The atoms then move, by 1.1 amu^½ Å in mass-weighted distance, and give 0.60 eV to phonons, so the emission peaks at 1.29 eV. Of that relaxation, 0.22 eV is the correction for the cell's size, mostly for the ions' polarisation beyond it. The motion and its forces are only those within the cell. By the forces that set off that motion, the phonons' mean energy is 77 meV, and so the Huang–Rhys factor is 7.8. That makes the band 0.50 eV wide at half its height in the cold, and 0.53 eV at 300 K. The two states' parabolas cross 0.69 eV up, which is the classical barrier to capture without light. Any error in HSE06's gap passes into these energies. Stiff modes rule the phonons' mean energy, so the Huang–Rhys factor is a lower bound. In our tests in GaN, this method's emission peaks were 0.15 to 0.9 eV too low.", "A separate search, for the crystal's neutral vacancies, which our DFT code relaxed from a learned potential's guesses, found this defect lower, with a formation energy at the valence-band top of 5.59 eV at a charge of 0. So which charges are stable isn't settled, nor is any level or energy that this undercuts. With the Fermi level at the valence-band top, Ge on Mg's site and a distant vacancy of Ge together cost 2.5 eV less, so there this vacancy may turn into such a pair. By this method a hole also traps itself in the perfect crystal, by perhaps 0.25 eV, so no more than the rest of its depth binds it to the defect.", "These numbers aren't settled, and are only for information. The charges that came out stable are +4, +2, 0, −1 and −2. With the Fermi level at the valence-band top, the formation energy came out at 6.17 eV at a charge of 0. Counted from the valence-band top, the runs put the level (+4/+2) at 0.24 eV, the level (+2/0) at 0.42 eV and the level (0/−1) at 0.59 eV.", "With the Fermi level at the valence-band top, the formation energy is 8.29 eV at a charge of +1. By these runs that charge is never stable.", "N₂ is taken as no richer than at 1000 K and 1 bar, and all else is at 0 K. No growth is in equilibrium with so unstable a crystal. Its own atoms' chemical potentials are on average 0.05 eV higher than those that are used, and one element's may be many times that, which would shift the formation energies, but not the levels.", "The size correction reaches 2.5 eV, so the energy at a charge of +4 is less sure. At a charge of +4 it has in effect become N on Mg's site beside a vacancy of N. No barrier to that change was calculated, so a plain vacancy may persist, with other levels. Only the nearest neighbours are listed, so longer bonds may be left out. HSE06 often makes so wide a gap too narrow, by a few tenths of an eV or, in the widest, by over 2 eV, so levels may lie further from one edge or both than is given, and one just inside the true gap may be missed. The edges' error also passes into the formation energies of charged states, and of those with a shallow or localised carrier."]}, "run_times": {"this_property": ["Our DFT code, r²SCAN single point (16 atoms, 54 k-points): 10 s on 4 vCPUs (Intel Xeon 6975P-C).", "Our DFT code, HSE06 single point (16 atoms, 36 k-points): 36 s on 16 vCPUs (Intel Xeon).", "Our DFT code, r²SCAN single point with band energies (16 atoms, 108 k-points, bands at 4 k-points): 10 s on 4 vCPUs (AMD EPYC 9R45).", "Our DFT code, r²SCAN DFPT Γ-point phonons, permittivity and Born charges with their ground state (16 atoms, 54 k-points, further k-points of its own for the field's response): 78 s on 4 vCPUs (AMD EPYC 9R45).", "pydefect, finite-size charge corrections, 37 runs: 2 to 4 s each on 4 vCPUs, summing to 95 s.", "Its runs, timed or not, include those on the perfect crystal, and any on an element, but not those behind its hull of competing phases."]}}